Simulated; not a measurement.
{"material": "amorphous Hf₅₈Si₄₂ oxide", "nominal_atomic_percent": {"Hf": 19.33, "O": 66.67, "Si": 14.0}, "how_its_cells_were_made": "The learned potential PET-MAD-S 1.6 cooled 6 melts of about 100 atoms (starting temperature 4100 to 4500 K) at 90 to 99 K/ps, with its pressure corrected to DFT's, to 45% of their starting temperature, and then to 300 K in a few ps. VASP, in r²SCAN+rVV10 without spin, then relaxed each glass's atoms and volume at 0 K. Springs kept the hot anions from pairing. So fast a quench leaves more disorder than a real glass has, and the composition may really crystallise or unmix.", "cells": 6, "density": {"method": "The volume that VASP's r²SCAN+rVV10 gave after the learned potential's quench.", "known_error": "It was 4% from the measured density (root mean square) in 45 oxide glasses and dense films.", "g_per_cm3": 6.28}, "thermal_conductivity": {"method": "Calculated by the harmonic theory of Allen and Feldman, in r²SCAN+rVV10 without spin, by our plane-wave PAW DFT code. That relaxed each cell's atoms again at its volume, to 0.003 eV/Å, and found its force constants by perturbation theory, at 500 eV and Γ. They were interpolated to 4×4×4 wavevectors, with the long-ranged forces of the Born charges. A mode's diffusivity sums its couplings to the others by the heat flux, and we gave that sum's delta function a Gaussian's standard deviation of 1.3 meV, which is four spacings of the lower half of the modes. The modes have Bose–Einstein statistics, and the structure is frozen at every temperature. Anharmonicity, the long free paths of sound waves, any electrons' heat and a film's interfaces are left out.", "known_error": "It usually reads low, and it failed its check on films. For about 55 bulk oxide glasses at room temperature, it gave a median 0.8 of the measured value, and 0.65 to 1.1 for eight in ten. About a quarter of those were measured as diffusivities, which we multiplied by our own heat capacities. For 19 oxide and nitride films the median was 0.8 too, but that range was 0.5 to 1.6, and it predicted the changes between one laboratory's films no better than assuming none. In–Zn and In–Ga–Zn oxides read 0.45 to 0.75, and no oxide of Hf or Zr could be checked. Other temperatures are nearly unchecked, and the cold values can be much lower still, as Si₃N₄'s was at 100 K.", "numerical_tests": "In tests on three to fourteen oxide cells each, other k-points, a higher cutoff or HSE06 moved the value at 300 K by under 2%. Twice the atoms moved Al₂O₃'s by 2%, and SiO₂'s by −1 ± 8%. VASP's force constants, with our own sum, agreed within 3% in two cells.", "cautions": ["Some of these results are doubtful; see the notes after them."], "at_300_k_w_per_m_k": 0.645, "its_standard_error_over_the_cells": 0.01, "by_cell_at_300_k_w_per_m_k": {"1": 0.616, "2": 0.695, "3": 0.601, "4": 0.65, "5": 0.641, "6": 0.668}, "thermal_diffusivity_at_300_k_mm2_per_s": 0.295, "by_temperature_w_per_m_k": {"100 K": 0.331, "150 K": 0.447, "200 K": 0.533, "250 K": 0.597, "300 K": 0.645, "400 K": 0.71, "500 K": 0.749, "600 K": 0.774}, "notes_on_the_results": {"cautions": ["In cells 2 and 4, some interpolated modes away from Γ are imaginary, and are left out."]}}, "minimum_thermal_conductivity": {"method": "Cahill and Pohl's formula, for comparison, with the speeds of sound from Voigt's averages of VASP's r²SCAN+rVV10 elastic constants. For those a learned potential proposed how the ions follow a strain.", "known_error": "For about 75 oxides and nitrides, the value at 300 K was a median 1.0 times the measured one, and 0.7 to 1.6 for eight in ten. Such cells' Young's moduli average about a fifth under the measured ones, so the speeds are probably a tenth low.", "longitudinal_and_transverse_speeds_km_per_s": [4.8, 2.61], "at_300_k_w_per_m_k": 0.91, "at_high_temperature_w_per_m_k": 1.0}, "thermodynamics": {"method": "Our harmonic sums over the same r²SCAN+rVV10 modes of our DFT code, at constant volume.", "known_error": "They weren't checked against measurements. They leave out anharmonicity, expansion, the glass transition and the configurational entropy.", "heat_capacity_j_per_g_k": {"100 K": 0.141, "150 K": 0.211, "200 K": 0.268, "250 K": 0.313, "300 K": 0.349, "400 K": 0.398, "500 K": 0.429, "600 K": 0.45}, "vibrational_entropy_at_300_k_j_per_k_and_mole_of_atoms": 17.8, "zero_point_energy_mev_per_atom": 82.9}, "vibrations": {"method": "Our sums over the same harmonic r²SCAN+rVV10 modes and Allen–Feldman diffusivities of our DFT code, with the cells pooled. A participation ratio is 1 where all atoms share a mode's energy equally.", "known_error": "They weren't checked against measurements. In four cells of various glasses, VASP's wavenumbers agreed within about 5 cm⁻¹ (root mean square). So small a cell describes the lowest band poorly, and overstates a localised mode's participation ratio.", "columns": ["per cent of the modes", "their mean diffusivity in mm²/s", "per cent of the conductivity at 300 K", "their mean participation ratio at Γ", "per cent of the infrared intensity at Γ, by the Born charges of every cell"], "by_wavenumber_per_cm": {"0 to 100": [8.8, 0.548, 23.6, 0.21, 0.5], "100 to 200": [16.1, 0.337, 25.7, 0.31, 3.3], "200 to 300": [13.7, 0.251, 15.2, 0.36, 7.6], "300 to 400": [12.9, 0.244, 12.4, 0.35, 12.3], "400 to 500": [12.0, 0.234, 9.6, 0.32, 14.3], "500 to 600": [10.0, 0.236, 6.8, 0.28, 11.1], "600 to 700": [6.4, 0.209, 3.2, 0.21, 7.2], "700 to 800": [4.6, 0.132, 1.1, 0.14, 6.0], "800 to 900": [3.8, 0.134, 0.7, 0.11, 9.1], "900 to 1000": [5.4, 0.156, 0.9, 0.12, 12.0], "1000 to 1100": [4.5, 0.188, 0.7, 0.11, 11.1], "1100 to 1200": [1.8, 0.185, 0.2, 0.06, 5.2], "1200 to 1300": [0.1, 0.183, 0.0, 0.02, 0.3]}}, "dielectric_response": {"method": "Perturbation theory in r²SCAN+rVV10 by our DFT code, on a shifted 2×2×2 mesh, with the ions' part from the harmonic modes at Γ. One soft mode can dominate that part in a cell, so these are medians over every cell.", "known_error": "These weren't themselves checked against measurements. In 356 oxide cells both constants were a median 2% above those of a method in VASP, whose static constant erred by about 25% against measured oxides. That one was 1.6 to 1.8 times too high for five of nine films with much La or Zr, and only 0.4 to 0.6 of the four highest measured constants, those of Nb₂O₅, SrTa₂O₆, LaLuO₃ and a bismuth borate.", "electronic_dielectric_constant": 3.39, "static_dielectric_constant": 11.7, "mean_born_charges_e": {"Hf": 4.73, "O": -2.11, "Si": 3.53}}, "run_times": ["r²SCAN+rVV10 relaxation, perturbation theory with a field and Allen–Feldman sums in our DFT code, 6 runs (99 to 102 atoms): 667 to 731 s each on 16 vCPUs (AMD EPYC)."]}